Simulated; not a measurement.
{"formula": "TiNbMoAl", "space_group": "P4mm", "property": "Bader charges", "method": {"name": "r²SCAN, with Bader's analysis of the density", "program": "our DFT code", "known_error": "In our tests on over 100 crystals, our DFT code's and VASP's mean charges of an element differed by 0.01 e in the median, and by about 0.3 e at most, in perchlorates, where our DFT code's match a calculation with all the electrons."}, "notes": ["A Bader charge is not an oxidation state: in a salt it's usually smaller, and in an alloy it also counts how the atoms share the space.", "Our own script averages the atoms' charges, and gives any maximum of the density on a bond between two like atoms of a non-metal or metalloid to those atoms.", "Electrons between the atoms, as in an electride, count as an atom's unless the density has a maximum there."], "structure": {"cell": {"a": 3.269, "c": 6.141}, "sites": [["Ti", "1a", 0, 0, 0], ["Nb", "1a", 0, 0, 0.4758], ["Mo", "1b", 0.5, 0.5, 0.234], ["Al", "1b", 0.5, 0.5, 0.7418]], "relaxed_in": "r²SCAN", "starting_structure": "a calculated one from the Alexandria database"}, "values": {"mean_charges_e": {"Ti": 1.09, "Nb": 0.28, "Mo": -0.93, "Al": -0.45}, "mean_basin_volumes_Å3": {"Ti": 11.2, "Nb": 17.1, "Mo": 19.9, "Al": 17.4}}, "ground_state": {"method": "r²SCAN", "program": "our DFT code", "energy_above_hull_meV_per_atom": 17, "magnetic_order": "none"}, "run_times": {"this_property": ["Our DFT code, r²SCAN single point with Bader charges (4 atoms, 3,150 k-points): 21 s on 4 vCPUs (AMD EPYC)."]}}